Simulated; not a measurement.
{"formula": "PdAu2Zn6", "space_group": "Immm", "property": "plasma frequency and Fermi velocity", "method": {"name": "r²SCAN", "program": "The DFT code and BoltzTraP2 26.3.1", "known_error": "In our tests on 28 metals, its plasma frequencies missed the measured ones by 13% in the median and were mostly too high, most of all in the magnets Fe and FeSn, at 1.7 and 2.6 times the measured."}, "notes": ["BoltzTraP2 interpolated the bands from 9317 irreducible k-points. The sums over the Fermi surface are at 300 K, without spin–orbit coupling. The plasma frequency is Drude's, unscreened. All electrons are taken to have one mean free path λ, which isn't calculated. Correlations that make electrons heavier are left out."], "structure": {"cell": {"a": 4.396, "b": 7.121, "c": 9.311}, "sites": [["Pd", "2a", 0, 0, 0], ["Au", "4i", 0, 0, 0.3241], ["Zn", "4h", 0, 0.3057, 0.5], ["Zn", "8l", 0, 0.3027, 0.1579]], "relaxed_in": "r²SCAN", "starting_structure": "a calculated one from the Alexandria database"}, "values": {"plasma_frequency_eV": 7.42, "rms_fermi_velocity_1e5_m_per_s": 10.5, "resistivity_times_mean_free_path_1e-16_ohm_m2": 9.88, "lowest_plasma_frequency_eV": 6.31, "highest_plasma_frequency_eV": 8.41, "resistivity_times_mean_free_path_along_best_axis_1e-16_ohm_m2": 8.06, "resistivity_times_mean_free_path_along_worst_axis_1e-16_ohm_m2": 13.5}, "ground_state": {"method": "r²SCAN", "program": "dft", "energy_above_hull_meV_per_atom": 72, "magnetic_order": "none"}, "notes_on_the_results": {"notes": ["The plasma frequency is 8.41 eV along a, 7.39 along b and 6.31 along c, with a root mean square of 7.42. On their own k-mesh, these sums have 0.31 states per eV and atom at the Fermi level.", "The resistivity times λ is 8.06 × 10⁻¹⁶ Ω m² along a, 9.45 along b and 13.5 along c, with a harmonic mean of 9.88.", "The remaining notes are on the crystal's structure and ground state.", "The crystal's relaxation began in space group C2/m with 9 atoms in the primitive cell, and ended within 0.03 Å of the higher symmetry of space group Immm.", "Another structure of this formula, one from Alexandria in space group C2/m, lies 63 meV per atom below the crystal."]}, "run_times": {"this_property": ["r²SCAN single point with band energies, 15 runs (9 atoms, 288 k-points): from 17 s to 58 s (both of those: bands at 1,553 k-points) on 16 vCPUs, summing to 9.3 min.", "BoltzTraP2, band interpolation and Boltzmann transport, 4 runs (9 atoms, 6 bands): from 8 s (418 irreducible k-points) to 58 s (3,161 irreducible k-points) on 4 vCPUs (AMD EPYC), summing to 87 s.", "BoltzTraP2, band interpolation and Boltzmann transport (9 atoms, 6 bands, 9,317 irreducible k-points): 3.9 min on 32 vCPUs (AMD EPYC).", "Together these used 4.6 vCPU-hours."]}}